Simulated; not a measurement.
{"formula": "RbLiWBr6", "space_group": "C2/c", "property": "band gap", "method": {"name": "HSE06, without phonons or spin–orbit coupling", "program": "dft", "known_error": "In our one test on a magnet of a 4d or 5d metal HSE06's gap was about 2 eV wider than the measured one, and in 44 magnetic insulators of 3d metals it missed by 0.7 eV on average."}, "notes": ["Spin–orbit coupling, which is left out, may change this gap.", "An atomic sphere holds only a third to three quarters of a 4d or 5d ion's spin.", "Coordinates of k are in the reciprocal axes of the conventional cell.", "The remaining notes are on the crystal's structure and ground state.", "The crystal's structure is within 0.1 Å of space group P-31c.", "The magnetic orders were compared without spin–orbit coupling, which is strong on W, and can change which is lowest.", "r²SCAN+U+rVV10 can choose the wrong magnetic order, or give one to a crystal that really has none.", "With a U, an order of the d orbitals can distort a crystal far more than it really does."], "caution": "The crystal's structure or ground state is in some doubt; see the notes after the results.", "values": {"band_gap_eV": 1.27, "gap_type": "direct", "valence_top_at": "zone-boundary point k = (0, 1, 0)", "conduction_bottom_at": "zone-boundary point k = (0, 1, 0)", "least_direct_gap_eV": 1.27, "band_gap_with_spin_orbit_eV": null, "sizes_of_the_largest_moments_within_atomic_spheres_μB": {"W": 1.35}}, "structure": {"cell": {"a": 6.803, "b": 11.783, "c": 14.963, "beta": 90.37}, "sites": [["Rb", "4a", 0, 0, 0], ["Li", "4e", 0, 0.3339, 0.25], ["W", "4e", 0, 0.6679, 0.25], ["Br", "8f", 0.129, 0.4925, 0.8503], ["Br", "8f", 0.1728, 0.1884, 0.8497], ["Br", "8f", 0.192, 0.1779, 0.3479]], "relaxed_in": "r²SCAN+U+rVV10 (U = 3 eV on W)", "starting_structure": "a calculated one from the Alexandria database"}, "ground_state": {"method": "r²SCAN+U+rVV10", "program": "dft", "energy_above_hull_meV_per_atom": 51, "band_gap_eV": 1.46, "band_gap_with_spin_orbit_eV": 1.48, "magnetic_order": "antiferromagnetic", "kind_of_order_is_decided_in_this_method": false}, "notes_on_the_results": {"notes": ["The conduction bands are as low at the zone-boundary point k = (0, 1, 0.5), to within 0.01 eV.", "HSE06 with spin–orbit coupling isn't set up here for magnets. The change that the coupling makes in r²SCAN+U+rVV10 would leave a gap of 1.29 eV, but what it does to this partly filled shell there needn't hold in HSE06.", "The remaining notes are on the crystal's structure and ground state.", "The crystal's relaxation began in space group P-31c with 18 atoms in the primitive cell, and didn't keep that symmetry.", "The magnetic order is undecided, since the lowest states are too close to rank with confidence.", "The gap depends on the order: in r²SCAN+U+rVV10 and on the same k-points, another state, with a net moment of 2.0 μB per formula unit, has a gap that is 0.05 eV narrower.", "The gap in r²SCAN+U+rVV10 may be too narrow, but a U on Mo or W can also open a gap in a crystal that is really a metal."]}, "run_times": {"this_property": ["HSE06 single point with band energies (18 atoms, 12 k-points, bands at 4 k-points, spin-polarised): 95 s on 16 vCPUs (Intel Xeon).", "HSE06 single point with band energies (18 atoms, 12 k-points, bands at 4 k-points, spin-polarised): 89 s on 32 vCPUs (Intel Xeon).", "PBEsol+U single point, 2 runs (18 atoms, 9 k-points, spin-polarised): 15 to 28 s each on 4 vCPUs (Intel Xeon).", "PBEsol+U search for the lowest filling of the orbitals (18 atoms, 9 k-points, spin-polarised, light settings): 2.2 min on 4 vCPUs (Intel Xeon).", "Together these used 85 vCPU-minutes."]}}